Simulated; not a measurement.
{"material": "amorphous La₂O₃", "defect": "holes trapped by the film itself, singly and as a closed-shell pair", "method": "These results are calculated by density functional theory, in the hybrid HSE06 unless a key names another functional. The film is modelled by 6 periodic cells, with no surface, which were chosen from 9 for a low energy and a wide gap. First the learned potential PET-MAD-S 1.6 quenched them from the melt at about 400 K/ps, with springs to keep hot anions from pairing. r²SCAN then aged each by keeping whichever of over 100 local disturbances lowered it, and r²SCAN+rVV10 relaxed it to zero stress. Plain r²SCAN then relaxed its atoms once more. Each site is one cell, with the deepest trap that was found in it at each charge. A pair can lie elsewhere than a single carrier, or switch several bonds, so U needn't be one trap's. Our plane-wave PAW DFT code relaxed each charge at fixed volume and spin, first in r²SCAN (500 eV) from distorted starts and from the neighbouring charges' structures, and then in HSE06 (450 eV) from the best of those, at Γ. Spin–orbit coupling and zero-point motion are left out. Charged cells have Kumagai and Oba's correction, and vertical levels that of Gake et al., both in our own code, with the film's dielectric constants from perturbation theory in r²SCAN, at Γ in one to three of its cells.", "known_error": "In our tests, mostly on vacancies, H and main-group guests in oxides and nitrides, a site's thermodynamic level in HSE06 moved by 0.05 eV in VASP at the same structures (root mean square), by 0.2 in a cell four times as large, and by 0.2 with 60% more starts, which moved a mean of six sites by 0.1. Most hardly moved, and a few by 1 eV or more. Those starts moved HSE06's vertical levels by 0.4 eV, and formation energies in both HSE06 and r²SCAN by 0.2, apart from two sites in Si₃N₄. Where we compared them, HSE06's gaps of such cells lay from about 1.5 eV under measured ones (SiO₂ and AlN) to about 1 over (Nb₂O₅), so whether a level near an edge is in a real film's gap isn't settled.", "check_against_measurements": "In HSE06, eleven vertical levels in amorphous oxides were 0.9 eV from measured absorption, photoemission and detrapping energies (root mean square), which misses our bar of 0.6, though an absorption also has the attraction that these leave out. The error in a change was 1.2 eV, against 2.1 for predicting none. HSE06's thermodynamic levels in two silicate glasses failed against redox potentials in melts: under 80% of pairs were in order, and changes were worse than predicting none. A melt compensates each charge and these cells don't, and the errors follow the defect's charge, by about 1 eV for each unit.", "definitions": "A level is the Fermi level at which two relaxed charges are equal in energy, whatever barrier lies between them. A vertical level keeps the atoms of its first charge, and has no attraction between electron and hole. Each method's edges are its own highest filled and lowest empty levels of the same cell with nothing added. They can be tail states, and they and the film's own traps can lie on the miscoordinated atoms that a fast quench leaves. U is the level at which a charge gains an electron less that at which it loses one. A carrier counts as spread if under about half of it lies in a sphere of 15 atoms' volume. So small a cell can't hold a shallow, hydrogen-like state. A state with no unpaired electron is spin-restricted. Each method has its own state of each charge, which is the lowest that it found, except that one with a spread carrier has to be 0.7 eV lower to count. Charges that weren't tried can be lower, as the film itself can trap further carriers. A bond is any contact within 0.45 Å of the covalent radii's sum that no third atom bridges at over 80°. An atom's spin or share is that in its Voronoi cell.", "charges_tried": ["+2", "+1", "0"], "site": "4 of 6", "the_host_cells_atoms_by_number_of_bonds_in_r2scan": {"La": {"5": 1, "6": 29, "7": 12}, "O": {"3": 2, "4": 48, "5": 13}}, "structure_before_relaxing_made_from_the_r2scan_host": {"lattice_angstrom": [[11.757, 0.444, 0.135], [0.454, 12.668, -0.64], [0.139, -0.635, 12.331]], "positions_angstrom": {"La1": [8.71, 5.43, 1.19], "La2": [9.55, 11.95, 7.87], "La3": [7.86, 2.36, 2.75], "La4": [1.95, 3.36, 6.98], "La5": [11.93, 8.4, 2.04], "La6": [4.25, 1.99, 0.21], "La7": [7.84, 1.66, 11.31], "La8": [10.74, 0.7, 5.07], "La9": [5.92, 7.7, 11.26], "La10": [7.96, 8.59, 8.49], "La11": [1.58, 0.22, 9.69], "La12": [5.89, 8.88, 5.01], "La13": [4.77, 3.44, 4.09], "La14": [8.48, 4.96, 9.33], "La15": [11.64, 6.86, 7.69], "La16": [9.58, 9.23, 5.08], "La17": [0.75, 4.05, 10.49], "La18": [1.77, 1.39, 3.23], "La19": [6.97, 2.6, 7.31], "La20": [8.02, 5.66, 5.15], "La21": [7.64, 12.29, 4.85], "La22": [10.27, 7.35, 11.23], "La23": [2.16, 4.77, 1.53], "La24": [5.25, -0.96, 9.1], "La25": [11.74, 10.65, 10.45], "La26": [5.3, 6.48, 2.18], "La27": [1.14, 10.42, 6.13], "La28": [3.4, 10.69, 11.77], "La29": [4.45, 4.34, 10.56], "La30": [5.99, 12.09, 1.92], "La31": [3.02, 10.23, 2.89], "La32": [3.41, 8.79, 8.27], "La33": [8.03, 10.83, 11.3], "La34": [2.44, 7.03, 4.78], "La35": [10.4, 11.67, 1.53], "La36": [8.1, 8.89, 1.88], "La37": [10.56, 2.59, 7.92], "La38": [-0.41, 4.47, 4.18], "La39": [3.42, 0.09, 6.18], "La40": [2.16, 7.85, -0.99], "La41": [11.33, 1.46, 12.9], "La42": [5.42, 6.02, 7.64], "O43": [1.22, 5.28, 5.9], "O44": [2.26, 9.37, 10.19], "O45": [12.27, 3.6, 2.28], "O46": [11.42, 0.79, 2.72], "O47": [8.13, 8.54, 11.21], "O48": [9.83, 7.42, 1.35], "O49": [8.14, 11.16, 1.25], "O50": [3.04, 2.19, 5.17], "O51": [7.15, 7.37, 3.6], "O52": [9.23, 4.46, 3.45], "O53": [9.61, 6.99, 8.87], "O54": [2.68, 3.68, -0.59], "O55": [0.21, 11.49, 8.22], "O56": [11.57, 2.82, 5.55], "O57": [4.14, 5.89, 12.44], "O58": [7.67, 10.12, 3.98], "O59": [8.8, 4.18, 7.06], "O60": [11.78, 2.26, 10.63], "O61": [3.45, 11.12, 7.32], "O62": [9.78, 4.99, 11.3], "O63": [6.14, 4.03, 8.84], "O64": [3.19, -0.22, 2.12], "O65": [0.87, 6.11, 3.08], "O66": [4.05, 6.95, 9.64], "O67": [11.14, 9.86, 0.01], "O68": [1.39, 9.01, 4.0], "O69": [4.2, 7.62, 6.37], "O70": [7.09, 7.39, 6.56], "O71": [13.69, 14.31, 7.12], "O72": [5.5, 10.52, 0.1], "O73": [5.76, 9.51, 9.17], "O74": [6.49, 4.34, 2.66], "O75": [6.12, 1.35, 4.09], "O76": [7.22, -0.28, 10.12], "O77": [0.99, 5.61, 12.44], "O78": [6.4, 1.03, 0.96], "O79": [5.87, 2.76, 11.55], "O80": [8.88, 1.02, 6.71], "O81": [3.78, -0.25, 10.81], "O82": [12.29, 7.08, 9.96], "O83": [5.61, 0.5, 7.2], "O84": [6.84, 6.63, 9.42], "O85": [1.34, 8.31, 6.98], "O86": [6.98, 7.05, 0.62], "O87": [3.42, 2.74, 2.22], "O88": [8.81, 0.43, 3.86], "O89": [9.71, -0.54, 12.38], "O90": [10.12, 6.95, 5.48], "O91": [10.69, 11.2, 5.74], "O92": [6.01, 4.39, 5.95], "O93": [0.95, -0.69, 11.87], "O94": [3.63, 5.39, 3.43], "O95": [8.66, 2.35, 9.26], "O96": [4.29, 8.31, 3.43], "O97": [7.96, 10.53, 6.83], "O98": [9.0, 3.03, 0.78], "O99": [5.02, 11.23, 4.12], "O100": [2.27, 9.46, 0.83], "O101": [10.22, 9.7, 2.94], "O102": [9.67, 10.15, 9.38], "O103": [11.62, 4.51, 8.41], "O104": [2.73, 4.11, 9.02], "O105": [1.92, 11.98, 4.32]}}, "gap_in_hse06_ev": 4.81, "gap_in_r2scan_ev": 3.78, "levels": [{"charges": "+2/+1", "above_valence_edge_in_hse06_ev": 1.71, "below_conduction_edge_in_hse06_ev": 3.11, "above_valence_edge_in_r2scan_ev": 0.72}, {"charges": "+1/0", "above_valence_edge_in_hse06_ev": 0.78, "below_conduction_edge_in_hse06_ev": 4.03, "above_valence_edge_in_r2scan_ev": 0.18}, {"charges": "+2/0", "above_valence_edge_in_hse06_ev": 1.25, "below_conduction_edge_in_hse06_ev": 3.57, "above_valence_edge_in_r2scan_ev": 0.45}], "vertical_levels": [{"from_charge": "+1", "to_charge": "0", "above_valence_edge_in_hse06_ev": 2.56, "below_conduction_edge_in_hse06_ev": 2.26}], "u_by_charge_in_hse06_ev": {"+1": -0.92}, "states_in_hse06": [{"charge": "+2", "unpaired_electrons": 0, "carriers": "bound", "lowest_of_the_charges_tried_at_fermi_levels": "below 1.25 eV", "correction_included_in_hse06_ev": 0.22, "new_bonds_between_anions": ["O55–O71 at 1.46 Å"], "trapped_pairs": [{"what": "two holes, in a new bond", "mainly_on": [{"atom": "O55", "bonds": "O at 1.46, La at 2.62, La at 2.64, La at 2.65, La at 2.68 Å"}, {"atom": "O71", "bonds": "O at 1.46, La at 2.65, La at 2.67, La at 2.74, La at 3.07 Å"}]}], "other_minima": [{"uncorrected_energy_over_this_in_hse06_ev": 0.06, "unpaired_electrons": 0}], "unpaired_electrons_tried_in_either_method": [0], "starts": {"HSE06": 2, "r²SCAN": 29}, "largest_force_ev_per_angstrom": 0.013, "relaxed_positions_of_atoms_that_moved_over_0.15_angstrom": {"La4": [1.73, 3.27, 6.9], "La11": [1.7, 0.73, 9.95], "La14": [8.36, 5.08, 9.36], "La17": [0.44, 4.1, 10.56], "La19": [6.81, 2.63, 7.35], "La25": [11.83, 10.77, 10.53], "La27": [1.26, 10.47, 6.04], "La29": [4.22, 4.13, 10.48], "La33": [8.2, 10.86, 11.3], "La37": [10.27, 2.72, 7.95], "La39": [3.7, -0.03, 5.99], "La41": [11.26, 1.44, 13.04], "O43": [1.34, 5.27, 5.99], "O45": [12.23, 3.57, 2.42], "O47": [8.1, 8.6, 11.06], "O54": [2.57, 3.47, -0.49], "O55": [0.38, 11.75, 8.21], "O56": [11.58, 2.82, 5.8], "O57": [4.21, 5.83, 12.26], "O58": [7.8, 10.01, 4.08], "O59": [8.65, 4.24, 7.12], "O60": [11.62, 2.31, 10.82], "O61": [3.56, 11.19, 7.15], "O63": [5.87, 4.08, 8.81], "O66": [3.86, 6.76, 9.43], "O71": [12.32, 13.28, 7.38], "O73": [5.67, 9.53, 9.05], "O89": [9.81, -0.53, 12.5], "O93": [1.03, -0.55, 11.87], "O95": [8.41, 2.52, 9.3], "O97": [8.17, 10.52, 6.84], "O99": [5.16, 11.12, 3.98], "O102": [9.82, 10.26, 9.42], "O104": [2.43, 2.91, 9.05]}}, {"charge": "+1", "unpaired_electrons": 1, "carriers": "bound", "correction_included_in_hse06_ev": 0.06, "atoms_with_most_spin": [{"atom": "O104", "spin": 0.59, "bonds": "La at 2.53, La at 2.60, La at 2.61, La at 2.85 Å"}, {"atom": "O54", "spin": 0.39, "bonds": "La at 2.44, La at 2.55, La at 2.58, La at 2.58 Å"}], "other_minima": [{"uncorrected_energy_over_this_in_hse06_ev": 0.09, "unpaired_electrons": 1}, {"uncorrected_energy_over_this_in_hse06_ev": 0.21, "unpaired_electrons": 1}], "unpaired_electrons_tried_in_either_method": [1], "starts": {"HSE06": 6, "r²SCAN": 10}, "largest_force_ev_per_angstrom": 0.017, "relaxed_positions_of_atoms_that_moved_over_0.15_angstrom": {"La2": [9.66, 11.85, 7.92], "La4": [1.65, 3.11, 6.84], "La7": [7.69, 1.64, 11.42], "La8": [10.89, 0.84, 5.3], "La11": [1.49, 0.38, 9.63], "La14": [8.35, 5.06, 9.37], "La16": [9.73, 9.24, 5.15], "La17": [0.47, 4.06, 10.57], "La21": [7.81, 12.29, 4.85], "La35": [10.41, 11.71, 1.68], "La37": [10.33, 2.59, 8.31], "La39": [3.63, -0.02, 6.03], "O54": [2.46, 3.64, -0.73], "O55": [0.29, 11.34, 8.32], "O56": [11.92, 2.93, 5.17], "O58": [7.78, 10.07, 4.1], "O59": [8.68, 4.22, 7.17], "O60": [11.47, 2.23, 10.55], "O61": [3.45, 11.27, 7.27], "O63": [5.86, 4.07, 8.75], "O66": [3.87, 6.73, 9.46], "O71": [12.79, 14.2, 6.98], "O73": [5.66, 9.52, 9.03], "O79": [5.71, 2.77, 11.53], "O80": [8.94, 1.07, 6.89], "O82": [12.26, 6.93, 9.99], "O83": [5.72, 0.39, 7.19], "O88": [8.96, 0.53, 4.01], "O95": [8.29, 2.55, 9.42], "O97": [8.27, 10.4, 6.85], "O99": [5.08, 11.14, 4.01], "O102": [9.72, 10.13, 9.53], "O104": [2.5, 3.02, 9.29]}}, {"charge": "0", "unpaired_electrons": 0, "lowest_of_the_charges_tried_at_fermi_levels": "above 1.25 eV", "unpaired_electrons_tried_in_either_method": [0], "starts": {"HSE06": 2, "r²SCAN": 7}, "largest_force_ev_per_angstrom": 0.017, "relaxed_positions_of_atoms_that_moved_over_0.15_angstrom": {"La37": [10.44, 2.7, 7.8], "O60": [11.86, 2.28, 10.77], "O71": [13.91, 14.29, 7.15], "O97": [8.12, 10.48, 6.8]}}]}